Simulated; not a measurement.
{"material": "Tb on CdS(10-10)", "family": "semiconductors under one contact", "design": {"semiconductor": "CdS", "face": "(10-10)", "contact": "Tb"}, "name": "Tb on CdS(10-10)", "semiconductor": "CdS", "semiconductor_face": "(10-10)", "contact": "Tb", "contact_structure": "hcp", "contact_space_group": "P6_3/mmc", "spin": "none, so any magnetic order is left out", "terminating_element": null, "segregated_element": null, "method": "Periodic cells of alternating semiconductor and contact, each with two interfaces and its own orientation of the contact, which takes the strain. The learned potential PET-MAD chose each cell's endings and arrangement. Our DFT code then relaxed all but the semiconductor's middle in r²SCAN (PAW, 480 eV). A barrier joins r²SCAN's Fermi level to the bulk's HSE06 band edges through the electrostatic potential in that middle, with spin–orbit coupling in the valence edge. It and the interface energy are means of the cell's two interfaces. The interface energy is against the bulk semiconductor and the strained contact, whose strain energy is the learned potential's, at the chemical potentials given, and against the pure element for any added atoms. A relaxation has settled once its forces are under 0.12 eV/Å and the next step promises under 0.03 eV, or once they are under 0.35 eV/Å and two steps have gained under 0.03 eV.", "check_against_measurements": {"summary": "The calculated electron barriers were compared with 84 published values, for cleanly laid metals and a few silicides on 16 semiconductors, and their difference between two semiconductors under one contact was 0.42 eV off (root mean square), or 0.38 eV without two partly finished cases. Diamond, SiC, GaN and ZnO were then set aside, as their barriers had been 0.6 to 1.2 eV off in separate checks of changing the contact, and on the other eleven it was 0.30 eV off, against 0.58 eV for predicting none, with barriers that were 0.16 eV too low on average, and nearly 0.4 eV on ZnS, ZnTe and CdTe. The difference between two contacts on one III–V crystal was worse than predicting none, and so was that between two nitrides or other such compounds on Si or Ge. On Ge, counting a later comparison, six of the seven contacts that were calculated under 0.35 eV measure 0.49 to 0.60. The ordered alloys, InAs, GaSb, AlSb, AlP, BP, BAs, BeTe, CdSe, the polar faces of CdS, compound contacts on any of these but Si and Ge, hole barriers, interface energies and the effect of changing the face are unchecked.", "properties": {"electron barrier": {"bar": "missed, with an error in a change of 0.42 eV, against a bar of 0.40 and 1.50 for predicting no change, once two partly finished cases are counted", "least_change_taken_as_resolved": "0.45 eV"}}, "failed": {"a barrier's change between two contacts on one III–V crystal": "an error in a change of 0.22 eV, against a bar of 0.40 and 0.17 for predicting no change", "a barrier's change between two nitrides or other such compounds on Si or Ge": "an error in a change of 0.36 eV, against a bar of 0.40 and 0.26 for predicting no change"}}, "known_limit": "Where our DFT code holds a lanthanide's 4f shell in the core, it uses pslibrary's PAW files with an added f projector. That projector was set by agreement with VASP, so a repeat in VASP isn't wholly independent.", "notes": ["the 4f electrons of Tb are held in the core, as for a trivalent atom", "every interface is clean and at 0 K; the search lets the outer 3 to 4 Å of each crystal mix, which for a reactive metal can take up most or all of the contact, as that may be only 11 Å thick", "the search is short and can miss the lowest arrangement, and the barriers have no image lowering or band bending", "VASP supplied the band edges' small steps from the k-mesh to the true extrema, and the spin–orbit shift", "the learned potential was given Y in place of Tb", "the k-mesh is shifted to leave out the zone's centre, so states at a band's very edge aren't sampled; a negative barrier means that the Fermi level lies in the band, and its size is rough"], "caution": "Some of these results are doubtful; see the notes after them.", "electron_barrier_eV": -0.37, "hole_barrier_eV": 2.53, "hse06_band_gap_eV": 2.16, "interface_energy_J_per_m2": -4.41, "values_are": "means over the cells", "cells_without_a_result": 0, "barrier_standard_error_eV": 0.14, "barrier_standard_error_is": "from the 0.14 eV by which such a contact's cells usually scatter", "chemical_potentials_against_the_elements_eV": {"Cd": -0.81, "S": -0.81, "Tb": 0.0}, "cells": [{"contact_face": "(10-10)", "contact_strains_percent": [6.8, -3.5], "area_angstrom2": 84.8, "formula": "Cd41S49Tb36", "electron_barrier_eV": -0.37, "hole_barrier_eV": 2.53, "interface_energy_J_per_m2": -4.41, "k_mesh": [4, 2, 1], "largest_force_eV_per_angstrom": 0.109, "relaxation_settled": true, "thickest_mixed_layer_angstrom": 9.9, "contact_atoms": 36, "contact_atoms_over_3.6_angstrom_from_the_semiconductors": 0, "structure_from_the_learned_potential": {"lattice_angstrom": [[0.0, 6.778, 0.0], [-12.511, 0.0, 0.0], [-5.426, 2.922, 38.619]], "species": ["Tb", "Cd", "S", "S", "Tb", "S", "Tb", "Tb", "S", "S", "Tb", "Tb", "Tb", "Tb", "S", "Tb", "S", "S", "Cd", "Tb", "Cd", "S", "Cd", "Tb", "Cd", "Cd", "S", "Cd", "Cd", "S", "Tb", "Cd", "S", "S", "S", "Cd", "Cd", "Cd", "S", "Cd", "S", "Cd", "S", "Cd", "S", "Cd", "S", "Cd", "S", "Cd", "S", "Cd", "S", "Cd", "S", "Cd", "S", "Cd", "S", "Cd", "S", "Cd", "S", "Cd", "S", "Cd", "S", "Cd", "S", "Cd", "S", "Cd", "S", "Cd", "S", "Cd", "S", "Cd", "S", "Cd", "S", "Cd", "S", "Cd", "S", "Cd", "Cd", "Cd", "S", "S", "S", "Tb", "S", "Tb", "Cd", "Tb", "Cd", "Tb", "S", "S", "Cd", "Tb", "S", "S", "Tb", "Tb", "Tb", "Tb", "Tb", "S", "Tb", "Tb", "S", "S", "Tb", "Tb", "Tb", "Tb", "Tb", "Tb", "Tb", "Tb", "Tb", "Tb", "Tb", "Tb"], "cartesian_positions_angstrom": [[-3.597, 2.566, -18.403], [-0.508, 1.641, -19.358], [-8.502, 6.737, -18.509], [-5.962, 1.837, -17.36], [-10.646, 5.362, -17.626], [-2.909, 4.206, -16.294], [-4.2, 2.021, -15.181], [-7.781, 0.351, -15.898], [-1.602, 0.846, -15.119], [-5.393, 6.354, -14.591], [-0.345, 3.202, -15.555], [-9.203, 3.642, -15.073], [-11.529, 6.634, -14.558], [-6.69, 4.813, -12.528], [-8.967, 5.956, -13.625], [-2.873, 5.538, -13.844], [-7.012, 2.412, -13.838], [-10.969, 2.282, -13.619], [-2.365, 2.494, -12.749], [-5.162, 1.163, -11.945], [-0.319, 4.608, -12.438], [-4.197, 5.446, -11.505], [-9.687, 4.271, -10.93], [-8.898, 1.396, -11.948], [-1.879, 0.206, -11.032], [-6.424, 3.199, -9.939], [-7.147, -0.062, -10.563], [0.192, 2.335, -10.852], [-3.319, 2.73, -9.907], [-10.714, 0.322, -10.198], [-12.44, 5.201, -9.303], [-2.27, 0.237, -8.246], [-6.238, 4.297, -7.661], [-10.512, 4.284, -7.729], [-2.035, 4.114, -7.951], [-6.221, 6.809, -8.065], [-10.232, 6.961, -7.651], [-8.375, 3.476, -6.599], [-8.166, 0.936, -6.616], [-4.145, 3.374, -6.568], [-4.205, 0.821, -6.696], [-12.56, 3.202, -6.506], [-12.556, 0.674, -6.69], [-4.17, 0.003, -4.214], [-4.17, 4.226, -4.214], [-12.511, 0.003, -4.214], [-12.511, 4.226, -4.214], [-8.341, 0.003, -4.214], [-8.341, 4.226, -4.214], [-6.256, 3.392, -3.01], [-6.256, 0.837, -3.01], [-2.085, 3.392, -3.01], [-2.085, 0.837, -3.01], [-10.426, 3.392, -3.01], [-10.426, 0.837, -3.01], [-2.085, 0.003, -0.602], [-2.085, 4.226, -0.602], [-10.426, 0.003, -0.602], [-10.426, 4.226, -0.602], [-6.256, 0.003, -0.602], [-6.256, 4.226, -0.602], [-4.17, 3.392, 0.602], [-4.17, 0.837, 0.602], [-12.511, 3.392, 0.602], [-12.511, 0.837, 0.602], [-8.341, 3.392, 0.602], [-8.341, 0.837, 0.602], [-12.511, 0.003, 3.01], [-12.511, 4.226, 3.01], [-8.341, 0.003, 3.01], [-8.341, 4.226, 3.01], [-4.17, 0.003, 3.01], [-4.17, 4.226, 3.01], [-2.085, 3.392, 4.214], [-2.085, 0.837, 4.214], [-10.426, 3.392, 4.214], [-10.426, 0.837, 4.214], [-6.256, 3.392, 4.214], [-6.256, 0.837, 4.214], [-10.402, 0.114, 6.676], [-10.418, 4.313, 6.511], [-6.282, -0.086, 6.653], [-6.367, 4.135, 6.571], [-2.187, 0.255, 6.571], [-2.227, 4.357, 6.683], [-12.517, 3.336, 7.322], [-8.508, 3.682, 8.095], [-4.519, 3.42, 8.105], [-0.095, 0.875, 7.98], [-8.315, 0.46, 8.147], [-4.075, 0.491, 8.285], [-2.294, 5.261, 9.354], [-12.241, 4.395, 9.717], [-8.584, 5.765, 10.478], [-7.289, 2.3, 10.138], [-0.21, 1.926, 10.566], [-5.287, 4.741, 10.563], [-3.889, 1.852, 10.746], [-10.599, 0.593, 11.318], [-1.884, 6.823, 11.568], [-6.295, 0.316, 12.087], [-12.085, 5.283, 12.226], [-9.512, 3.971, 12.396], [-1.758, 3.328, 12.498], [-3.583, 5.322, 13.172], [-9.997, 1.577, 13.764], [-6.736, 3.487, 12.97], [-3.554, 2.043, 14.258], [-9.381, 4.947, 14.922], [-11.857, 6.215, 14.772], [-0.425, 3.387, 15.038], [-6.743, 0.76, 15.021], [-10.586, 2.868, 16.173], [-4.193, 6.555, 15.524], [-1.76, 6.17, 16.701], [-10.995, 0.422, 17.281], [-5.407, 4.231, 16.177], [-8.369, 2.765, 17.803], [-5.008, 0.746, 17.995], [-2.402, 2.794, 17.595], [-7.842, 6.198, 17.555], [-11.797, 3.854, 18.528], [-3.163, 4.974, 20.336], [-12.872, 7.059, 20.162], [-6.838, 2.396, 21.174], [-10.166, 2.137, 21.203]]}, "structure_relaxed_in_r2scan": {"lattice_angstrom": [[0.0, 6.778, 0.0], [-12.511, 0.0, 0.0], [-5.419, 2.838, 38.528]], "species": ["Tb", "Cd", "S", "S", "Tb", "S", "Tb", "Tb", "S", "S", "Tb", "Tb", "Tb", "Tb", "S", "Tb", "S", "S", "Cd", "Tb", "Cd", "S", "Cd", "Tb", "Cd", "Cd", "S", "Cd", "Cd", "S", "Tb", "Cd", "S", "S", "S", "Cd", "Cd", "Cd", "S", "Cd", "S", "Cd", "S", "Cd", "S", "Cd", "S", "Cd", "S", "Cd", "S", "Cd", "S", "Cd", "S", "Cd", "S", "Cd", "S", "Cd", "S", "Cd", "S", "Cd", "S", "Cd", "S", "Cd", "S", "Cd", "S", "Cd", "S", "Cd", "S", "Cd", "S", "Cd", "S", "Cd", "S", "Cd", "S", "Cd", "S", "Cd", "Cd", "Cd", "S", "S", "S", "Tb", "S", "Tb", "Cd", "Tb", "Cd", "Tb", "S", "S", "Cd", "Tb", "S", "S", "Tb", "Tb", "Tb", "Tb", "Tb", "S", "Tb", "Tb", "S", "S", "Tb", "Tb", "Tb", "Tb", "Tb", "Tb", "Tb", "Tb", "Tb", "Tb", "Tb", "Tb"], "cartesian_positions_angstrom": [[-3.491, 2.434, -18.353], [-0.391, 1.541, -19.316], [-8.546, 6.879, -18.51], [-5.911, 1.911, -17.371], [-10.708, 5.555, -17.627], [-2.903, 4.135, -16.253], [-4.149, 1.931, -15.189], [-7.732, 0.397, -15.951], [-1.59, 0.806, -15.037], [-5.371, 6.293, -14.6], [-0.316, 3.131, -15.588], [-9.188, 3.714, -15.113], [-11.514, 6.619, -14.569], [-6.718, 4.826, -12.551], [-8.939, 6.041, -13.634], [-2.873, 5.49, -13.836], [-6.978, 2.43, -13.861], [-10.944, 2.291, -13.654], [-2.382, 2.526, -12.708], [-5.187, 1.152, -11.975], [-0.235, 4.592, -12.526], [-4.232, 5.414, -11.496], [-9.816, 4.373, -11.248], [-8.87, 1.441, -11.962], [-1.97, 0.154, -11.07], [-6.366, 3.252, -9.963], [-7.146, -0.059, -10.522], [0.13, 2.306, -10.851], [-3.341, 2.676, -9.867], [-10.703, 0.418, -10.167], [-12.449, 5.21, -9.428], [-2.264, 0.233, -8.24], [-6.258, 4.293, -7.645], [-10.537, 4.279, -7.769], [-2.04, 4.12, -7.951], [-6.227, 6.809, -8.079], [-10.274, 6.919, -7.629], [-8.402, 3.464, -6.622], [-8.189, 0.921, -6.608], [-4.151, 3.369, -6.586], [-4.217, 0.815, -6.67], [-12.564, 3.226, -6.536], [-12.56, 0.702, -6.654], [-4.17, 0.003, -4.214], [-4.17, 4.226, -4.214], [-12.511, 0.003, -4.214], [-12.511, 4.226, -4.214], [-8.341, 0.003, -4.214], [-8.341, 4.226, -4.214], [-6.256, 3.392, -3.01], [-6.256, 0.837, -3.01], [-2.085, 3.392, -3.01], [-2.085, 0.837, -3.01], [-10.426, 3.392, -3.01], [-10.426, 0.837, -3.01], [-2.085, 0.003, -0.602], [-2.085, 4.226, -0.602], [-10.426, 0.003, -0.602], [-10.426, 4.226, -0.602], [-6.256, 0.003, -0.602], [-6.256, 4.226, -0.602], [-4.17, 3.392, 0.602], [-4.17, 0.837, 0.602], [-12.511, 3.392, 0.602], [-12.511, 0.837, 0.602], [-8.341, 3.392, 0.602], [-8.341, 0.837, 0.602], [-12.511, 0.003, 3.01], [-12.511, 4.226, 3.01], [-8.341, 0.003, 3.01], [-8.341, 4.226, 3.01], [-4.17, 0.003, 3.01], [-4.17, 4.226, 3.01], [-2.085, 3.392, 4.214], [-2.085, 0.837, 4.214], [-10.426, 3.392, 4.214], [-10.426, 0.837, 4.214], [-6.256, 3.392, 4.214], [-6.256, 0.837, 4.214], [-10.446, 0.106, 6.712], [-10.493, 4.319, 6.485], [-6.256, -0.123, 6.676], [-6.381, 4.112, 6.572], [-2.131, 0.205, 6.599], [-2.224, 4.355, 6.65], [-12.564, 3.345, 7.418], [-8.606, 3.689, 8.117], [-4.472, 3.439, 8.094], [-0.091, 0.874, 8.034], [-8.324, 0.46, 8.116], [-4.089, 0.44, 8.24], [-2.302, 5.289, 9.482], [-12.234, 4.42, 9.768], [-8.617, 5.788, 10.48], [-7.188, 2.32, 10.048], [-0.222, 1.952, 10.672], [-5.272, 4.761, 10.589], [-3.92, 1.87, 10.712], [-10.625, 0.544, 11.358], [-1.92, 6.886, 11.716], [-6.31, 0.276, 12.095], [-12.096, 5.246, 12.335], [-9.443, 4.018, 12.423], [-1.862, 3.383, 12.374], [-3.616, 5.285, 13.166], [-10.021, 1.649, 13.764], [-6.73, 3.427, 12.919], [-3.558, 2.002, 14.239], [-9.291, 4.96, 14.98], [-11.787, 6.202, 14.895], [-0.421, 3.246, 14.96], [-6.693, 0.761, 15.003], [-10.583, 2.885, 16.189], [-4.199, 6.495, 15.491], [-1.709, 6.316, 16.544], [-10.934, 0.451, 17.366], [-5.497, 4.207, 16.149], [-8.313, 2.776, 17.729], [-4.904, 0.727, 17.938], [-2.458, 2.965, 17.515], [-7.753, 6.295, 17.711], [-11.785, 3.799, 18.551], [-3.126, 5.074, 20.257], [-12.926, 7.124, 20.086], [-6.941, 2.288, 21.126], [-10.141, 2.009, 21.048]]}}], "notes_on_the_results": {"notes": ["in cell 1 the two interfaces together are rich in the semiconductor's anions, as the search could choose among a face's endings and add atoms; a real contact with fewer to draw on could have another barrier", "in cell 1 none of the contact's atoms is clear of the semiconductor's, so the Fermi level is the reacted layer's, which needn't be a metal", "the chemical potentials given are in the middle of the range that the two crystals allow; the search could add or remove atoms at those, as if from a reservoir, and the interface energy includes what that gained; had the two crystals been their only source, with pure elements left over, the same cells would give about −3.8 J/m², or less if those elements reacted in turn", "at electron barriers under 0.18 eV the Fermi level is inside r²SCAN's own conduction band, whose electrons may hold the barrier up", "in its cell the two crystals have mixed, so the interface isn't abrupt: the barrier there is that of the mixed layer found, and not of the contact's own crystal and face, and the interface energy includes the heat of that reaction, as far as this thin cell and short search let it go", "the calculated gap is 0.2 to 0.4 eV narrower than the measured one"]}, "run_times": ["structure search with the learned potential PET-MAD, 2 runs (126 to 166 atoms): 517 to 768 s each on 16 vCPUs (AMD EPYC, Intel Xeon).", "r²SCAN relaxation in our DFT code (126 atoms): 236 s on 16 vCPUs (AMD EPYC).", "r²SCAN single point in our DFT code (126 atoms): 541 s on 16 vCPUs (AMD EPYC)."]}